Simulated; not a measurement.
{"material": "amorphous Al₀.₅B₀.₅O₀.₃₃N₀.₇₈ on Si", "family": "amorphous insulators on silicon, germanium and other cubic channels", "design": {"channel": "Si", "host": "Al", "guest": "B", "share": 0.5, "nitrogen": 0.7}, "what": "one periodic stack of amorphous Al₀.₅B₀.₅O₀.₃₃N₀.₇₈ and Si(001), with two interfaces", "formula": "Al39B39N70O28Si88", "method": "A stack is periodic, with two abrupt interfaces on Si(001), and has no native oxide, interlayer, hydrogen or fixed charge. The insulator has just enough extra anions to take the electrons of the faces' cut bonds. The insulator was melted and quenched between the faces by the learned potential PET-MAD, with every mass set to 25 u, under restraints that keep the channel whole, its back bonds free of anions, the anions apart and the film unpolarised. Then r²SCAN relaxed it for up to about eight steps at one k-point, with the channel's inner planes held, and lined up the two sides by the potentials at their atoms. The insulator's edges are medians over 6 cells of the glass alone, which PET-MAD quenched and r²SCAN relaxed. They are from PBE0 with 1/ε∞ of exact exchange, in one snapshot of PET-MAD's zero-point and 300 K vibrations. The channel's edges are HSE06's at r²SCAN's lattice, with the valence edge raised as spin–orbit coupling raises r²SCAN's. The code is our DFT code, but for the channel's lattice and spin–orbit shift and the glass's ε∞, which are VASP's.", "check_against_measurements": {"summary": "This method failed its check, against internal photoemission from one group on 12 channels and photoemission from seven groups on silicon. Between channels, a change in the insulator's conduction edge over the channel's valence edge was 0.68 eV off (root mean square), where 0.5 was allowed and predicting no change gives 0.70. A change of insulator was 0.69 eV off for electrons, against 0.64, and 0.87 for holes, against 0.92. Without silica, both were about twice as far off as predicting no change. Against internal photoemission, the conduction edges of insulators other than silica lay 0.5 eV too low on silicon, on average, and 0.5 eV too high on germanium. Barriers for holes were 0.7 eV too high on average, and Al₂O₃'s and HfO₂'s on silicon 0.9 to 2.3 eV too high. Nine of the alloy channels weren't compared, SiGe among them. The channel's gap, which the barrier for electrons subtracts, is unchecked, as are the density, the permittivity and the bonds.", "properties": {}}, "caveats": ["The potential feels no long-range field, and it sets where the ions near the interface end up, and so the interface's dipole. Melting eight pairs again in r²SCAN moved their mean barriers by up to 0.7 eV, and the standard errors leave that out.", "A stack has a gap if r²SCAN gives it over 0.3 eV at its one k-point. The others are averaged in, and the mean is unsound if they are the majority.", "By our own rule, a cell is partly crystallised if its cations' strongest Bragg peak is over half a perfect crystal's. Glassy ones have 0.15 to 0.4 of it, and some lie between.", "The hybrid's gaps of these glasses can miss those of real films by about 2 eV either way. Silica's is 9.9 eV against a measured 8.9 (Afanas'ev and Stesmans, 2000)."], "against_photoemission": "This very pair wasn't compared. In the check's AlN on Si, the insulator's conduction edge over the channel's valence edge is 1.70 eV below one group's measured value, and the barrier for holes is 0.53 eV below what follows from that group's gap of the insulator. Nitrogen moves the valence edge, and this design may miss by another amount.", "this_stack": {"electron_barrier_ev": 1.024, "hole_barrier_ev": 3.132, "r2scan_gap_at_one_k_point_ev": 0.397}, "mean_of_all_stacks": {"electron_barrier_ev": 2.005, "hole_barrier_ev": 2.148, "percent_with_a_gap": 60.0}, "partly_crystallised": false, "strongest_bragg_peak_of_the_cations": 0.223, "mean_atom_of_the_channel_faces": {"bonds_to_insulator_anions": 1.938, "bonds_to_insulator_cations": 0.375, "bonds_along_the_face": 0.0, "share_with_under_four_bonds": 0.062}, "largest_force_left_ev_angstrom": 0.112, "quench_ps": 13.8, "structure_from_learned_potential": {"lattice_angstrom": [[10.88, 0.0, 0.0], [0.0, 10.88, 0.0], [0.0, 0.0, 33.271]], "sites_fractional": [["Si", 0.9941, 0.9907, 0.4107], ["Si", 0.2635, 0.2783, 0.4056], ["Si", 0.0056, 0.5013, 0.4075], ["Si", 0.3013, 0.791, 0.4092], ["Si", 0.5059, 0.0088, 0.4025], ["Si", 0.7135, 0.2042, 0.4219], ["Si", 0.4787, 0.4856, 0.4031], ["Si", 0.7865, 0.7851, 0.4115], ["Si", 0.1261, 0.3833, 0.3642], ["Si", 0.3778, 0.1368, 0.3647], ["Si", 0.1362, 0.8804, 0.3701], ["Si", 0.3814, 0.6365, 0.3644], ["Si", 0.6299, 0.363, 0.3723], ["Si", 0.8719, 0.1292, 0.3731], ["Si", 0.6391, 0.8804, 0.3662], ["Si", 0.8792, 0.6322, 0.37], ["Si", 0.9965, 0.2504, 0.3285], ["Si", 0.2525, 0.0049, 0.327], ["Si", 0.0063, 0.7547, 0.3285], ["Si", 0.2541, 0.508, 0.3255], ["Si", 0.5073, 0.2552, 0.3259], ["Si", 0.7583, 0.0079, 0.3267], ["Si", 0.5105, 0.7567, 0.3257], ["Si", 0.7512, 0.4989, 0.3304], ["Si", 0.125, 0.125, 0.2861], ["Si", 0.375, 0.375, 0.2861], ["Si", 0.125, 0.625, 0.2861], ["Si", 0.375, 0.875, 0.2861], ["Si", 0.625, 0.125, 0.2861], ["Si", 0.875, 0.375, 0.2861], ["Si", 0.625, 0.625, 0.2861], ["Si", 0.875, 0.875, 0.2861], ["Si", 0.0, 0.0, 0.2453], ["Si", 0.25, 0.25, 0.2453], ["Si", 0.0, 0.5, 0.2453], ["Si", 0.25, 0.75, 0.2453], ["Si", 0.5, 0.0, 0.2453], ["Si", 0.75, 0.25, 0.2453], ["Si", 0.5, 0.5, 0.2453], ["Si", 0.75, 0.75, 0.2453], ["Si", 0.125, 0.375, 0.2044], ["Si", 0.375, 0.125, 0.2044], ["Si", 0.125, 0.875, 0.2044], ["Si", 0.375, 0.625, 0.2044], ["Si", 0.625, 0.375, 0.2044], ["Si", 0.875, 0.125, 0.2044], ["Si", 0.625, 0.875, 0.2044], ["Si", 0.875, 0.625, 0.2044], ["Si", 0.0, 0.25, 0.1635], ["Si", 0.25, 0.0, 0.1635], ["Si", 0.0, 0.75, 0.1635], ["Si", 0.25, 0.5, 0.1635], ["Si", 0.5, 0.25, 0.1635], ["Si", 0.75, 0.0, 0.1635], ["Si", 0.5, 0.75, 0.1635], ["Si", 0.75, 0.5, 0.1635], ["Si", 0.125, 0.125, 0.1226], ["Si", 0.375, 0.375, 0.1226], ["Si", 0.125, 0.625, 0.1226], ["Si", 0.375, 0.875, 0.1226], ["Si", 0.625, 0.125, 0.1226], ["Si", 0.875, 0.375, 0.1226], ["Si", 0.625, 0.625, 0.1226], ["Si", 0.875, 0.875, 0.1226], ["Si", 0.9976, 0.0007, 0.0827], ["Si", 0.2527, 0.2479, 0.084], ["Si", 0.0071, 0.4937, 0.0826], ["Si", 0.2454, 0.7487, 0.0805], ["Si", 0.5047, 0.9935, 0.0815], ["Si", 0.7506, 0.2504, 0.0796], ["Si", 0.4953, 0.5115, 0.0787], ["Si", 0.7444, 0.7474, 0.0791], ["Si", 0.1324, 0.3684, 0.042], ["Si", 0.3741, 0.119, 0.0451], ["Si", 0.1177, 0.8752, 0.0417], ["Si", 0.3594, 0.6335, 0.0335], ["Si", 0.63, 0.3878, 0.04], ["Si", 0.875, 0.116, 0.0388], ["Si", 0.6043, 0.8629, 0.0347], ["Si", 0.8884, 0.6217, 0.0433], ["Si", 0.0418, 0.2118, 0.0039], ["Si", 0.2437, 0.0011, 0.0026], ["Si", 0.9785, 0.7672, 0.9992], ["Si", 0.2614, 0.4722, 0.9949], ["Si", 0.4778, 0.2698, 0.0087], ["Si", 0.7607, 0.9658, 0.9995], ["Si", 0.426, 0.7856, 0.9825], ["Si", 0.7644, 0.5157, 0.9986], ["O", 0.7222, 0.2922, 0.7348], ["B", 0.3856, 0.4079, 0.6612], ["N", 0.9748, 0.196, 0.651], ["O", 0.1389, 0.3533, 0.6439], ["B", 0.4912, 0.3381, 0.8765], ["O", 0.8563, 0.0178, 0.6186], ["O", 0.0965, 0.1675, 0.8143], ["Al", 0.3932, 0.8557, 0.4758], ["N", 0.3749, 0.8677, 0.8695], ["O", 0.6898, 0.1194, 0.6683], ["Al", 0.7674, 0.631, 0.78], ["Al", 0.0737, 0.3306, 0.8258], ["B", 0.4193, 0.3087, 0.9479], ["N", 0.2272, 0.865, 0.603], ["B", 0.8364, 0.2922, 0.4982], ["B", 0.1167, 0.1501, 0.4677], ["N", 0.052, 0.6993, 0.9606], ["B", 0.3093, 0.8551, 0.8292], ["Al", 0.2613, 0.4598, 0.8971], ["N", 0.9678, 0.1134, 0.8924], ["N", 0.1407, 0.3865, 0.7778], ["Al", 0.1624, 0.1942, 0.7637], ["Al", 0.4835, 0.9998, 0.8532], ["N", 0.3082, 0.4766, 0.4919], ["O", 0.5754, 0.1478, 0.7837], ["N", 0.1874, 0.456, 0.5539], ["B", 0.2701, 0.3863, 0.7761], ["Al", 0.0696, 0.3371, 0.5349], ["O", 0.4264, 0.7002, 0.731], ["B", 0.6514, 0.5674, 0.8515], ["N", 0.1498, 0.6063, 0.6059], ["Al", 0.6803, 0.9411, 0.9124], ["Al", 0.6259, 0.1606, 0.9294], ["Al", 0.8775, 0.9697, 0.7391], ["B", 0.9373, 0.8111, 0.6826], ["Al", 0.4478, 0.9806, 0.5416], ["Al", 0.2122, 0.4549, 0.6092], ["N", 0.6768, 0.4082, 0.6622], ["N", 0.8231, 0.9052, 0.52], ["O", 0.4427, 0.9804, 0.7211], ["N", 0.8317, 0.8667, 0.6936], ["Al", 0.7303, 0.1466, 0.7205], ["N", 0.7683, 0.0508, 0.883], ["O", 0.318, 0.2604, 0.7752], ["O", 0.3587, 0.9326, 0.6603], ["Al", 0.4599, 0.2376, 0.8045], ["Al", 0.1714, 0.3781, 0.6986], ["N", 0.0912, 0.2417, 0.7154], ["N", 0.3861, 0.3349, 0.9058], ["N", 0.715, 0.6381, 0.9725], ["B", 0.8802, 0.2982, 0.5784], ["Al", 0.409, 0.5281, 0.824], ["N", 0.5539, 0.5504, 0.4419], ["O", 0.4302, 0.964, 0.5933], ["N", 0.8483, 0.8426, 0.9807], ["N", 0.9996, 0.2736, 0.9584], ["B", 0.338, 0.9199, 0.6169], ["N", 0.1628, 0.6841, 0.5319], ["O", 0.942, 0.4254, 0.8102], ["B", 0.9887, 0.4474, 0.4644], ["N", 0.491, 0.1487, 0.5293], ["Al", 0.3268, 0.9647, 0.9153], ["Al", 0.1411, 0.7504, 0.6294], ["Al", 0.666, 0.8561, 0.7243], ["N", 0.33, 0.9113, 0.9677], ["Al", 0.1198, 0.6804, 0.7196], ["Al", 0.7804, 0.9518, 0.5701], ["B", 0.4242, 0.4703, 0.7345], ["O", 0.075, 0.9549, 0.5373], ["N", 0.3911, 0.3469, 0.5493], ["N", 0.6017, 0.0932, 0.4338], ["O", 0.8537, 0.4, 0.8722], ["O", 0.6027, 0.2909, 0.8905], ["B", 0.1001, 0.0687, 0.5301], ["Al", 0.6174, 0.1026, 0.4899], ["N", 0.5456, 0.9128, 0.502], ["N", 0.5895, 0.8818, 0.6762], ["B", 0.5635, 0.1619, 0.5663], ["O", 0.3974, 0.1378, 0.8429], ["Al", 0.1034, 0.0333, 0.8501], ["B", 0.843, 0.4532, 0.836], ["Al", 0.547, 0.784, 0.8049], ["N", 0.2012, 0.5121, 0.9471], ["B", 0.8767, 0.1403, 0.6277], ["B", 0.3016, 0.4338, 0.5318], ["N", 0.7142, 0.7859, 0.9192], ["N", 0.6332, 0.7229, 0.7581], ["B", 0.122, 0.6076, 0.9529], ["N", 0.9514, 0.9462, 0.8434], ["Al", 0.6583, 0.2563, 0.6389], ["N", 0.1882, 0.218, 0.443], ["N", 0.3535, 0.4108, 0.6996], ["N", 0.2032, 0.9231, 0.8226], ["N", 0.7982, 0.2282, 0.6059], ["N", 0.2346, 0.8034, 0.7354], ["N", 0.6759, 0.0859, 0.5584], ["Al", 0.2913, 0.217, 0.8758], ["N", 0.7132, 0.0018, 0.7514], ["N", 0.8525, 0.7603, 0.8024], ["B", 0.7512, 0.1902, 0.5653], ["O", 0.5327, 0.0254, 0.9037], ["N", 0.8132, 0.2775, 0.5414], ["B", 0.366, 0.3938, 0.4652], ["N", 0.0031, 0.3193, 0.5867], ["Al", 0.7245, 0.9437, 0.651], ["O", 0.3134, 0.9174, 0.5198], ["N", 0.3711, 0.3671, 0.9834], ["B", 0.8769, 0.3059, 0.9523], ["N", 0.3145, 0.5821, 0.8656], ["N", 0.4575, 0.7069, 0.9387], ["N", 0.0378, 0.0461, 0.4579], ["N", 0.7418, 0.5304, 0.8241], ["O", 0.827, 0.5254, 0.7421], ["N", 0.5094, 0.2223, 0.9606], ["Al", 0.9374, 0.9356, 0.483], ["N", 0.3766, 0.7799, 0.7983], ["B", 0.9597, 0.7538, 0.7765], ["B", 0.039, 0.2885, 0.6277], ["N", 0.986, 0.8901, 0.7705], ["B", 0.6903, 0.7247, 0.6112], ["N", 0.6679, 0.6079, 0.6176], ["B", 0.6241, 0.0313, 0.7855], ["O", 0.1956, 0.0407, 0.7437], ["N", 0.284, 0.7367, 0.4565], ["B", 0.3461, 0.7595, 0.757], ["B", 0.8918, 0.0189, 0.871], ["B", 0.4773, 0.9341, 0.6847], ["Al", 0.2038, 0.6135, 0.4817], ["Al", 0.0835, 0.1416, 0.9314], ["B", 0.437, 0.3321, 0.5899], ["N", 0.358, 0.4836, 0.7712], ["B", 0.4328, 0.2637, 0.519], ["O", 0.6894, 0.0265, 0.9595], ["O", 0.9047, 0.1119, 0.7155], ["N", 0.3787, 0.4075, 0.6212], ["N", 0.1175, 0.1797, 0.5155], ["Al", 0.6916, 0.8416, 0.4951], ["N", 0.5506, 0.5178, 0.7305], ["N", 0.0316, 0.6577, 0.7647], ["B", 0.159, 0.5953, 0.5626], ["N", 0.3605, 0.3971, 0.4214], ["O", 0.6472, 0.533, 0.8928], ["N", 0.2132, 0.0836, 0.8974], ["N", 0.7097, 0.7311, 0.4547], ["B", 0.9961, 0.1832, 0.6949], ["N", 0.7183, 0.84, 0.6041], ["Al", 0.6143, 0.6562, 0.9296], ["N", 0.9482, 0.3678, 0.4939], ["Al", 0.7326, 0.387, 0.9057], ["Al", 0.1982, 0.8406, 0.5483], ["N", 0.8935, 0.8815, 0.4318], ["N", 0.5861, 0.9429, 0.8151], ["O", 0.1039, 0.5197, 0.7088], ["N", 0.1388, 0.1012, 0.982], ["O", 0.1767, 0.3403, 0.8677], ["Al", 0.6999, 0.4384, 0.7196], ["N", 0.7511, 0.2264, 0.4727], ["N", 0.4048, 0.9076, 0.4234], ["N", 0.537, 0.2459, 0.5983], ["B", 0.8424, 0.1433, 0.9034], ["B", 0.6291, 0.6373, 0.4491], ["Al", 0.0052, 0.4931, 0.7606], ["N", 0.7902, 0.2345, 0.9291], ["O", 0.429, 0.2908, 0.4796], ["B", 0.6712, 0.5089, 0.6398], ["Al", 0.1517, 0.9072, 0.7725], ["N", 0.0471, 0.7649, 0.6742], ["N", 0.0687, 0.543, 0.4543], ["O", 0.8154, 0.4229, 0.9586], ["B", 0.7672, 0.7561, 0.9577], ["N", 0.4746, 0.376, 0.8362], ["B", 0.5391, 0.6443, 0.7391], ["Al", 0.3849, 0.7093, 0.8898], ["O", 0.5527, 0.6448, 0.8386], ["B", 0.9143, 0.8723, 0.8116], ["Al", 0.2886, 0.9519, 0.712]]}, "structure_after_r2scan": {"lattice_angstrom": [[10.88, 0.0, 0.0], [0.0, 10.88, 0.0], [0.0, 0.0, 33.271]], "sites_fractional": [["Si", 0.9922, 0.9886, 0.4109], ["Si", 0.2576, 0.275, 0.4073], ["Si", 0.9985, 0.495, 0.4085], ["Si", 0.3013, 0.7874, 0.4111], ["Si", 0.5059, 0.005, 0.4063], ["Si", 0.7133, 0.2061, 0.4231], ["Si", 0.4756, 0.4827, 0.4058], ["Si", 0.7835, 0.7807, 0.4105], ["Si", 0.124, 0.3835, 0.3645], ["Si", 0.3767, 0.1337, 0.367], ["Si", 0.1367, 0.8786, 0.3709], ["Si", 0.3806, 0.6345, 0.3656], ["Si", 0.6274, 0.3624, 0.3729], ["Si", 0.8717, 0.1305, 0.3735], ["Si", 0.6367, 0.8795, 0.3666], ["Si", 0.8793, 0.6288, 0.3695], ["Si", 0.997, 0.2503, 0.3285], ["Si", 0.2528, 0.0038, 0.3278], ["Si", 0.0059, 0.7539, 0.3289], ["Si", 0.2532, 0.5066, 0.3264], ["Si", 0.5044, 0.2522, 0.3273], ["Si", 0.7568, 0.0075, 0.3276], ["Si", 0.5084, 0.755, 0.3264], ["Si", 0.7496, 0.4976, 0.3304], ["Si", 0.125, 0.125, 0.2861], ["Si", 0.375, 0.375, 0.2861], ["Si", 0.125, 0.625, 0.2861], ["Si", 0.375, 0.875, 0.2861], ["Si", 0.625, 0.125, 0.2861], ["Si", 0.875, 0.375, 0.2861], ["Si", 0.625, 0.625, 0.2861], ["Si", 0.875, 0.875, 0.2861], ["Si", 0.0, 0.0, 0.2453], ["Si", 0.25, 0.25, 0.2453], ["Si", 0.0, 0.5, 0.2453], ["Si", 0.25, 0.75, 0.2453], ["Si", 0.5, 0.0, 0.2453], ["Si", 0.75, 0.25, 0.2453], ["Si", 0.5, 0.5, 0.2453], ["Si", 0.75, 0.75, 0.2453], ["Si", 0.125, 0.375, 0.2044], ["Si", 0.375, 0.125, 0.2044], ["Si", 0.125, 0.875, 0.2044], ["Si", 0.375, 0.625, 0.2044], ["Si", 0.625, 0.375, 0.2044], ["Si", 0.875, 0.125, 0.2044], ["Si", 0.625, 0.875, 0.2044], ["Si", 0.875, 0.625, 0.2044], ["Si", 0.0, 0.25, 0.1635], ["Si", 0.25, 0.0, 0.1635], ["Si", 0.0, 0.75, 0.1635], ["Si", 0.25, 0.5, 0.1635], ["Si", 0.5, 0.25, 0.1635], ["Si", 0.75, 0.0, 0.1635], ["Si", 0.5, 0.75, 0.1635], ["Si", 0.75, 0.5, 0.1635], ["Si", 0.125, 0.125, 0.1226], ["Si", 0.375, 0.375, 0.1226], ["Si", 0.125, 0.625, 0.1226], ["Si", 0.375, 0.875, 0.1226], ["Si", 0.625, 0.125, 0.1226], ["Si", 0.875, 0.375, 0.1226], ["Si", 0.625, 0.625, 0.1226], ["Si", 0.875, 0.875, 0.1226], ["Si", 0.9966, 0.0009, 0.0828], ["Si", 0.2518, 0.2484, 0.0843], ["Si", 0.0057, 0.4944, 0.083], ["Si", 0.2442, 0.7485, 0.0809], ["Si", 0.5041, 0.9935, 0.082], ["Si", 0.7504, 0.25, 0.0798], ["Si", 0.495, 0.5108, 0.079], ["Si", 0.7427, 0.7473, 0.0793], ["Si", 0.128, 0.3667, 0.0424], ["Si", 0.3717, 0.117, 0.0458], ["Si", 0.1144, 0.8727, 0.0421], ["Si", 0.3564, 0.6308, 0.0338], ["Si", 0.6284, 0.3861, 0.04], ["Si", 0.8718, 0.1142, 0.0385], ["Si", 0.6013, 0.8614, 0.035], ["Si", 0.8851, 0.6198, 0.0435], ["Si", 0.0392, 0.2095, 0.0045], ["Si", 0.2419, 0.9984, 0.004], ["Si", 0.9745, 0.764, 1.0], ["Si", 0.2582, 0.4681, 0.9966], ["Si", 0.4757, 0.2667, 0.0101], ["Si", 0.7566, 0.9623, 0.0], ["Si", 0.4251, 0.782, 0.9844], ["Si", 0.762, 0.5126, 0.9988], ["O", 0.7052, 0.2854, 0.7337], ["B", 0.3787, 0.3972, 0.6623], ["N", 0.965, 0.1912, 0.6519], ["O", 0.1309, 0.346, 0.6454], ["B", 0.4834, 0.331, 0.8779], ["O", 0.8452, 0.0147, 0.6184], ["O", 0.0864, 0.1594, 0.8153], ["Al", 0.3876, 0.8428, 0.4784], ["N", 0.3659, 0.86, 0.8702], ["O", 0.6791, 0.1144, 0.6679], ["Al", 0.756, 0.6228, 0.7795], ["Al", 0.0653, 0.322, 0.8264], ["B", 0.4141, 0.3033, 0.9493], ["N", 0.217, 0.8616, 0.6044], ["B", 0.8305, 0.3037, 0.5], ["B", 0.1102, 0.1465, 0.4688], ["N", 0.0483, 0.6962, 0.9612], ["B", 0.2975, 0.8466, 0.8304], ["Al", 0.2533, 0.4523, 0.8985], ["N", 0.9608, 0.0996, 0.8945], ["N", 0.1329, 0.3793, 0.7786], ["Al", 0.1526, 0.1861, 0.7647], ["Al", 0.473, 0.9917, 0.853], ["N", 0.3034, 0.4695, 0.4938], ["O", 0.5654, 0.1397, 0.7847], ["N", 0.1838, 0.4505, 0.5558], ["B", 0.2621, 0.3781, 0.7769], ["Al", 0.0629, 0.3364, 0.5356], ["O", 0.4125, 0.692, 0.7312], ["B", 0.6439, 0.5583, 0.8509], ["N", 0.1473, 0.6005, 0.6081], ["Al", 0.6689, 0.9362, 0.913], ["Al", 0.6224, 0.1571, 0.9307], ["Al", 0.866, 0.9625, 0.7387], ["B", 0.9242, 0.8047, 0.6822], ["Al", 0.4388, 0.9675, 0.5424], ["Al", 0.2056, 0.4473, 0.6107], ["N", 0.6622, 0.4061, 0.6614], ["N", 0.8135, 0.9001, 0.5188], ["O", 0.4325, 0.967, 0.723], ["N", 0.8194, 0.8612, 0.6934], ["Al", 0.718, 0.1395, 0.7203], ["N", 0.7576, 0.0476, 0.8838], ["O", 0.3091, 0.2522, 0.776], ["O", 0.3465, 0.9316, 0.6618], ["Al", 0.451, 0.2307, 0.8053], ["Al", 0.1605, 0.3707, 0.6994], ["N", 0.0805, 0.2335, 0.7167], ["N", 0.3781, 0.3265, 0.9071], ["N", 0.7123, 0.6335, 0.9719], ["B", 0.8727, 0.3014, 0.5799], ["Al", 0.4016, 0.5207, 0.8255], ["N", 0.5505, 0.5408, 0.446], ["O", 0.419, 0.9625, 0.5947], ["N", 0.8442, 0.8395, 0.9809], ["N", 0.9955, 0.2688, 0.9586], ["B", 0.3266, 0.9178, 0.6178], ["N", 0.1585, 0.6792, 0.5338], ["O", 0.9329, 0.4143, 0.8096], ["B", 0.9806, 0.4446, 0.4635], ["N", 0.4836, 0.1362, 0.5294], ["Al", 0.333, 0.9643, 0.9171], ["Al", 0.1315, 0.746, 0.6302], ["Al", 0.6541, 0.8503, 0.7237], ["N", 0.3297, 0.9086, 0.9696], ["Al", 0.1049, 0.6735, 0.7206], ["Al", 0.7709, 0.9494, 0.5684], ["B", 0.413, 0.463, 0.7351], ["O", 0.0659, 0.9542, 0.5412], ["N", 0.3787, 0.331, 0.5504], ["N", 0.6058, 0.0891, 0.4371], ["O", 0.8471, 0.3919, 0.8719], ["O", 0.5962, 0.286, 0.8916], ["B", 0.0923, 0.066, 0.532], ["Al", 0.6251, 0.1194, 0.4921], ["N", 0.5316, 0.8772, 0.5082], ["N", 0.5778, 0.8785, 0.676], ["B", 0.5572, 0.1537, 0.5656], ["O", 0.3892, 0.1305, 0.8435], ["Al", 0.0929, 0.0251, 0.8525], ["B", 0.8345, 0.4432, 0.8354], ["Al", 0.5361, 0.775, 0.8047], ["N", 0.1963, 0.5067, 0.9486], ["B", 0.8669, 0.1363, 0.6282], ["B", 0.2946, 0.4233, 0.5329], ["N", 0.7095, 0.7825, 0.9191], ["N", 0.6214, 0.7158, 0.757], ["B", 0.1171, 0.6032, 0.9535], ["N", 0.9385, 0.9387, 0.8437], ["Al", 0.6497, 0.2521, 0.6387], ["N", 0.1824, 0.2176, 0.4454], ["N", 0.3418, 0.4026, 0.7006], ["N", 0.1903, 0.9135, 0.8244], ["N", 0.7916, 0.2268, 0.6067], ["N", 0.221, 0.7952, 0.7366], ["N", 0.6769, 0.0916, 0.5549], ["Al", 0.2831, 0.2096, 0.8765], ["N", 0.7024, 0.9949, 0.7516], ["N", 0.8363, 0.7557, 0.8022], ["B", 0.7461, 0.1972, 0.5654], ["O", 0.5174, 0.0166, 0.9048], ["N", 0.8009, 0.2919, 0.5435], ["B", 0.3605, 0.3871, 0.4667], ["N", 0.9967, 0.3153, 0.5879], ["Al", 0.7113, 0.9404, 0.65], ["O", 0.301, 0.9155, 0.5201], ["N", 0.3688, 0.3634, 0.985], ["B", 0.8729, 0.301, 0.9525], ["N", 0.3078, 0.575, 0.8672], ["N", 0.4532, 0.7026, 0.9399], ["N", 0.032, 0.0424, 0.459], ["N", 0.7343, 0.5205, 0.8236], ["O", 0.8146, 0.5177, 0.7415], ["N", 0.5058, 0.2181, 0.9619], ["Al", 0.9255, 0.933, 0.4815], ["N", 0.365, 0.7724, 0.7987], ["B", 0.945, 0.7475, 0.7768], ["B", 0.0304, 0.2836, 0.6286], ["N", 0.9735, 0.8838, 0.7707], ["B", 0.6709, 0.7259, 0.6102], ["N", 0.6446, 0.6111, 0.6192], ["B", 0.6137, 0.0228, 0.7858], ["O", 0.1867, 0.0327, 0.7452], ["N", 0.2802, 0.7289, 0.4576], ["B", 0.3334, 0.7509, 0.7576], ["B", 0.8802, 0.0099, 0.8719], ["B", 0.4653, 0.9278, 0.6854], ["Al", 0.1986, 0.6076, 0.4826], ["Al", 0.0795, 0.1337, 0.9327], ["B", 0.4271, 0.3193, 0.5904], ["N", 0.3511, 0.4744, 0.7725], ["B", 0.4211, 0.2498, 0.5196], ["O", 0.683, 0.0217, 0.9597], ["O", 0.8929, 0.106, 0.7158], ["N", 0.3711, 0.3948, 0.6222], ["N", 0.1099, 0.1774, 0.5177], ["Al", 0.681, 0.8315, 0.4949], ["N", 0.5387, 0.5112, 0.7304], ["N", 0.0169, 0.6504, 0.7658], ["B", 0.1567, 0.5907, 0.5642], ["N", 0.3568, 0.3927, 0.4229], ["O", 0.641, 0.5275, 0.8925], ["N", 0.2084, 0.0758, 0.8987], ["N", 0.7067, 0.7254, 0.4535], ["B", 0.9858, 0.1771, 0.6955], ["N", 0.7031, 0.8407, 0.6029], ["Al", 0.6097, 0.6525, 0.9294], ["N", 0.9434, 0.3738, 0.4967], ["Al", 0.7274, 0.3817, 0.9062], ["Al", 0.1887, 0.8379, 0.5488], ["N", 0.8889, 0.8799, 0.4303], ["N", 0.5767, 0.9337, 0.8152], ["O", 0.092, 0.5119, 0.7103], ["N", 0.1381, 0.1001, 0.9834], ["O", 0.1689, 0.3338, 0.868], ["Al", 0.6876, 0.4324, 0.7188], ["N", 0.7465, 0.2375, 0.4742], ["N", 0.4051, 0.9021, 0.4265], ["N", 0.5311, 0.2366, 0.5979], ["B", 0.8358, 0.1361, 0.9044], ["B", 0.627, 0.6296, 0.4496], ["Al", 0.9955, 0.4851, 0.7611], ["N", 0.7862, 0.2291, 0.9298], ["O", 0.4212, 0.2815, 0.4806], ["B", 0.6532, 0.5086, 0.6395], ["Al", 0.1397, 0.9001, 0.7741], ["N", 0.035, 0.7588, 0.6751], ["N", 0.0652, 0.5386, 0.4555], ["O", 0.8096, 0.4172, 0.9593], ["B", 0.7637, 0.7522, 0.9575], ["N", 0.4644, 0.3673, 0.8376], ["B", 0.5267, 0.6376, 0.7384], ["Al", 0.3713, 0.7039, 0.8926], ["O", 0.5455, 0.6336, 0.8368], ["B", 0.8991, 0.8668, 0.8118], ["Al", 0.2778, 0.9425, 0.7134]]}, "definitions": "The barrier for holes is the channel's valence edge less the insulator's, and that for electrons is the insulator's conduction edge less the channel's. By our own rule, the glass's valence edge passes over one filled level for every 20 anions, which in oxides usually puts it 0.2 to 0.7 eV under the highest, and with nitrogen can put it further. Its conduction edge passes over up to as many empty levels that are spread over fewer than ten atoms.", "run_times": ["r²SCAN and HSE06 on the channel's crystal in our DFT code (8 atoms): 26 s on 16 vCPUs (Intel Xeon).", "melt, quench and vibrations of the glass with PET-MAD, 6 runs (139 atoms): 1,760 to 4,435 s each on 4 vCPUs (AMD EPYC, Intel Xeon).", "r²SCAN relaxation of the glass in our DFT code, 6 runs (139 atoms): 171 to 433 s each on 16 vCPUs (AMD EPYC, Intel Xeon).", "levels of the glass in our DFT code, once with HSE06 and twice with dielectric-dependent PBE0, 6 runs (139 atoms): 123 to 656 s each on 16 vCPUs (AMD EPYC, Intel Xeon).", "melt and quench of the insulator on the channel with PET-MAD, 10 runs (264 atoms): 1,373 to 1,702 s each on 16 vCPUs (AMD EPYC, Intel Xeon).", "r²SCAN relaxation of the stack in our DFT code, 10 runs (264 atoms): 94 to 337 s each on 16 vCPUs (AMD EPYC, Intel Xeon)."]}